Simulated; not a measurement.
{"formula": "Rb3Li2GaMo4O16", "space_group": "I-42d", "property": "effective masses", "method": {"name": "r²SCAN without spin–orbit coupling or phonons, as the bare bands' conductivity masses, averaged over each edge's carriers at 300 K", "program": "The DFT code and BoltzTraP2 26.3.1", "known_error": "We have no test on bands as narrow as its holes', whose masses depend strongly on the functional, and whose real carriers often hop as small polarons, while in our tests the electrons' masses of 12 semiconductors were 8% off HSE06's."}, "notes": ["A carrier's mass is the harmonic mean over directions.", "The distance to the next band is the least at one k-point, among the states within 0.1 eV of the edge.", "A density-of-states mass gives the effective density of states at 300 K, and can lie under the conductivity mass where a band isn't parabolic.", "Values are capped at 50 mₑ. A heavier mass is only rough, and the interpolation's noise can make it far too light.", "Coordinates of k are in the reciprocal axes of the conventional cell.", "The remaining notes are on the crystal's structure and ground state.", "In a wide-gap oxide of Ti, V, Nb, Ta, Mo or W, the gap in r²SCAN is typically 0 to 15% below the measured edge of absorption, by our tests."], "values": {"electron_mass_mₑ": 2.9, "electron_masses_by_direction_mₑ": {"in the ab plane": 3.6, "along c": 2.1}, "electron_density_of_states_mass_mₑ": 2.6, "effective_density_of_conduction_states_at_300_K_per_cm3": 1e+20, "conduction_bottom_at": "Γ", "distance_to_the_next_conduction_band_eV": 0.09, "hole_mass_mₑ": 41, "hole_masses_by_direction_mₑ": {"in the ab plane": 35, "along c": "over 50"}, "hole_density_of_states_mass_mₑ": 26, "effective_density_of_valence_states_at_300_K_per_cm3": 3.3e+21, "valence_top_at": "zone-boundary point k = (0.5, 0.5, 0)", "distance_to_the_next_valence_band_eV": 0.0}, "structure": {"cell": {"a": 11.818, "c": 11.908}, "sites": [["Rb", "4a", 0, 0, 0], ["Rb", "8d", 0.3634, 0.25, 0.125], ["Li", "8d", 0.8756, 0.25, 0.125], ["Ga", "4b", 0, 0, 0.5], ["Mo", "16e", 0.1048, 0.1427, 0.2699], ["O", "16e", 0.0297, 0.6472, 0.0417], ["O", "16e", 0.0619, 0.6918, 0.4354], ["O", "16e", 0.0754, 0.6005, 0.6608], ["O", "16e", 0.1644, 0.2217, 0.9733]], "relaxed_in": "r²SCAN", "starting_structure": "a measured one from the Crystallography Open Database"}, "ground_state": {"method": "r²SCAN", "program": "dft", "energy_above_hull_meV_per_atom": 9, "magnetic_order": "none"}, "notes_on_the_results": {"notes": ["The valence band comes within 0.02 eV of its top at Γ too.", "Holes, whose edge lies at the zone-boundary point k = (0.5, 0.5, 0): 34.6 mₑ in the ab plane and 69 along c, with a harmonic mean of 41.5. Their band comes within 0.02 eV of that edge at Γ, where the gap counts as direct. Their density-of-states mass, with all bands and valleys, is 25.8 mₑ. Two bands meet at the edge, to within 5 meV."]}, "run_times": {"this_property": ["r²SCAN single point with band energies, 5 runs (52 atoms, 16 k-points): from 20 s (bands at 13 k-points) to 4.6 min (bands at 320 k-points) on 16 vCPUs (AMD EPYC), summing to 11 min.", "r²SCAN single point with band energies (52 atoms, 16 k-points, bands at 1 k-point): 35 s on 4 vCPUs (AMD EPYC).", "BoltzTraP2, band interpolation and Boltzmann transport (52 atoms, 32 bands, 154 irreducible k-points): 7 s on 4 vCPUs (AMD EPYC).", "Together these used 3.1 vCPU-hours."]}}